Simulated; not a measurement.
{"formula": "MnAlSi", "space_group": "I4mm", "property": "surface energy and band edges", "of": {"face": "(1 1 0)", "termination": "MnAlSi, with MnAlSi at 2.12 Å beneath it as cut"}, "method": {"name": "r²SCAN on a slab, with HSE06 for the band edges that are marked so", "program": "dft", "known_error": "In our tests on ten faces, ionisation energies were on average 0.4 eV off in HSE06 and 0.8 in r²SCAN, and up to 1.1 and 1.7 too low (MgO), and seven faces' affinities 0.3 and 0.4 eV off on average, and up to 0.9 and 1.2; the surface energy is untested."}, "notes": ["The slab has no spin, so any moment that Mn would take up at the face is left out.", "The band edges given are the crystal's own.", "The surface stress is rough: in our test on one face of a metal, it went from 0.8 to 1.9 N/m with the mesh and the thickness.", "The cut breaks 11.9 Al–Si (2.58 Å), 11.9 Mn–Al (2.52 Å), 11.9 Mn–Mn (3.00 Å) and 11.9 Mn–Si (2.40 Å) bonds per nm², besides 11.9 Al–Al (3.00 Å) contacts, for the two new faces together.", "The slab is bare and stoichiometric. A learned potential (PET-OMat) chose its cut and starting positions, from which r²SCAN relaxed it, with its middle held. A reconstruction may have been missed.", "The remaining notes are on the crystal's structure and ground state.", "In an intermetallic compound, boride, carbide or silicide of a transition metal, the gap in r²SCAN can be too wide as well as too narrow."], "caution": "Some of these results are doubtful; see the notes after them.", "structure": {"cell": {"a": 2.998, "c": 7.925}, "sites": [["Mn", "2a", 0, 0, 0], ["Al", "2a", 0, 0, 0.3272], ["Si", "2a", 0, 0, 0.6419]], "relaxed_in": "r²SCAN", "starting_structure": "a calculated one from the Alexandria database", "slab": {"atoms": 30, "thickness_A": 21.2, "surface_cell": {"a": 4.24, "b": 4.49, "gamma": 118.2}}}, "values": {"surface_energy_J_per_m2": 2.15, "ionisation_energy_eV": 4.37, "electron_affinity_eV": 3.51, "ionisation_energy_hse06_eV": 4.88, "electron_affinity_hse06_eV": 2.84, "work_function_eV": 4.3, "gap_at_face_eV": 0.0, "tensile_surface_stress_averaged_over_directions_N_per_m": 2.5, "outer_atoms_move_out_from_slab_middle_A": {"Si": 0.01, "Al": 0.02, "Mn": -0.06}}, "ground_state": {"method": "r²SCAN", "program": "dft", "energy_above_hull_meV_per_atom": 30, "magnetic_order": "none"}, "notes_on_the_results": {"notes": ["The face has states of its own at the Fermi level. Moments or a larger reconstruction could open a gap and lower the energy.", "HSE06 was run on a mesh that is coarse for a slab with no gap, so its band edges are less sure.", "The remaining notes are on the crystal's structure and ground state.", "The crystal lies 30 meV per atom above another structure of this formula, one from our own calculations in space group P4/nmm."]}, "run_times": {"this_property": ["The learned potential PET-OMat, first guess at the structure, which DFT may not use (3 atoms): 9 s on 4 vCPUs (AMD EPYC).", "The learned potential PET-OMat, screening and relaxations of candidate slabs, 3 runs (at most 128 atoms): from 21 s (1 face) to 82 s (12 faces) on 16 vCPUs, summing to 2.2 min.", "r²SCAN relaxation in a fixed cell, 11 runs (cell with vacuum): from 7 s (12 atoms, 169 k-points, 3 steps) to 1.9 min (48 atoms, 63 k-points, 5 steps) on 16 vCPUs (AMD EPYC), summing to 7.3 min.", "r²SCAN relaxation in a fixed cell (12 atoms, 64 k-points, cell with vacuum, 5 steps): 13 s on 4 vCPUs (AMD EPYC).", "r²SCAN single point, 14 runs: from 13 s (18 atoms, 361 k-points, cell with vacuum) to 3.0 min (48 atoms, 130 k-points, cell with vacuum) on 16 vCPUs (AMD EPYC), summing to 14 min.", "r²SCAN single point, 11 runs: from 8 s (3 atoms, 900 k-points) to 37 s (3 atoms, 8,664 k-points) on 4 vCPUs (AMD EPYC), summing to 3.6 min.", "HSE06 single point with band energies (3 atoms, 512 k-points, bands at 5 k-points): 12 s on 16 vCPUs (AMD EPYC).", "r²SCAN single point with band energies (3 atoms, 512 k-points, bands at 1 k-point): 6 s on 4 vCPUs (AMD EPYC).", "HSE06 single point, 4 runs (cell with vacuum): from 47 s (12 atoms, 49 k-points) to 26 min (36 atoms, 20 k-points) on 16 vCPUs (AMD EPYC), summing to 38 min.", "Together these used 17 vCPU-hours.", "These runs were for 4 cuts of its faces together."]}}